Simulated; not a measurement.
{"formula": "Mg14ZnNiO16", "space_group": "P4/mmm", "property": "magnetic ordering temperature, exchange couplings and magnons", "method": {"name": "r²SCAN linear response, with a classical Monte Carlo", "program": "The DFT code and UppASD 6.0.2", "known_error": "On insulators it came within a fifth of the measured ordering temperature for 10 of 16 in our first test, but within a quarter for only 3 of 11 in a second, where it gave 0.5 to 5 times the measured one."}, "notes": ["The spins are turned slightly, with all the electrons free to relax, and the energy is mapped on E = −Σ J e·e over pairs of unit vectors, so a positive J favours parallel spins.", "The magnons are from linear spin-wave theory without anisotropy.", "The response is on a k-mesh of 36 points, with 652 empty bands and a smearing of 0.05 eV.", "The response leaves out the U with which the crystal was relaxed.", "The Curie–Weiss temperature is much rougher than an ordering temperature, and can have the wrong sign where couplings compete.", "A coupling's neighbours are the number of such pairs that an atom of its first site has, on average.", "With the same couplings, quantum spins S would have mean-field and Curie–Weiss temperatures (S + 1)/S times as large as these classical ones.", "For Cr, Mn, Fe and Ni, r²SCAN's couplings are about 1.1 to 1.7 times too strong (judging by Alaei et al., arXiv:2504.15764). Classical spins order too low, which partly hides that in the temperature.", "The remaining notes are on the crystal's structure and ground state.", "In our tests on oxides of divalent Mn or Ni, the gap in r²SCAN with a U was mostly too narrow, by up to 1.8 eV.", "r²SCAN+U can choose the wrong magnetic order, or give one to a crystal that really has none."], "caution": "Some of these results are doubtful; see the notes after them.", "values": {"neel_temperature_K": null, "mean_field_temperature_K": 241, "curie_weiss_temperature_K": -226, "model_keeps_the_order": true, "magnon_bandwidth_meV": 67, "fastest_magnon_speed_km_per_s": 43, "slowest_magnon_speed_km_per_s": 1.6, "mean_spins_with_what_they_induce_μB": {"Ni": 1.93}, "chief_couplings": [{"pair": "Ni–Ni", "distance_Å": 4.21, "neighbours": 2, "spins": "opposed", "J_meV": -30.2}, {"pair": "Ni–Ni", "distance_Å": 8.41, "neighbours": 2, "spins": "parallel", "J_meV": 1.1}, {"pair": "Ni–Ni", "distance_Å": 8.41, "neighbours": 4, "spins": "half opposed", "J_meV": 0.0}]}, "structure": {"cell": {"a": 8.413, "c": 4.208}, "sites": [["Mg", "2e", 0, 0.5, 0.5], ["Mg", "4k", 0.2505, 0.2505, 0.5], ["Mg", "4l", 0.2501, 0, 0], ["Mg", "4n", 0.251, 0.5, 0], ["Zn", "1b", 0, 0, 0.5], ["Ni", "1d", 0.5, 0.5, 0.5], ["O", "1a", 0, 0, 0], ["O", "1c", 0.5, 0.5, 0], ["O", "2f", 0, 0.5, 0], ["O", "4j", 0.25, 0.25, 0], ["O", "4m", 0.2532, 0, 0.5], ["O", "4o", 0.2492, 0.5, 0.5]], "relaxed_in": "r²SCAN+U (U = 2.4 eV on Ni)", "starting_structure": "a calculated one from the Materials Project"}, "ground_state": {"method": "r²SCAN+U", "program": "dft", "energy_above_hull_meV_per_atom": 7, "magnetic_order": "antiferromagnetic"}, "notes_on_the_results": {"notes": ["In this calculation it is an insulator.", "All of one atom's couplings add up to: Ni +62.4 meV. In such a sum each counts as positive where it favours this order. The model fades them out between 7 and 14 Å, and each sum is of the faded ones, though the chief couplings are given whole. In the model, parallel spins lie 60 meV per spin above this order, with the structure held.", "This order isn't quite stable in the model, but cooling it in UppASD finds nothing that is lower by a thousandth of its energy.", "In a classical Monte Carlo (UppASD) it orders at 8.2 K, against 241 K in mean field. Its couplings of over a twentieth of the strongest join the spins only into chains. The Monte Carlo's figure then rests on what little holds the order together, and on the shape of the sample that was simulated, so it isn't given as a value. Whether and where the real crystal orders would also depend on quantum fluctuations and on the anisotropy, which is left out."]}, "run_times": {"this_property": ["r²SCAN single point (64 atoms, 36 k-points, spin-polarised, light settings): 20 s on 16 vCPUs (AMD EPYC).", "r²SCAN single point with exchange couplings (64 atoms, 36 k-points, spin-polarised): 8.6 min on 32 vCPUs (AMD EPYC).", "UppASD, classical Heisenberg Monte Carlo temperature scan with the model's ground state and spin waves (2 spins and 38 couplings per cell, supercells of some thousands of spins): 37 s on 16 vCPUs (AMD EPYC).", "Together these used 4.8 vCPU-hours."]}}